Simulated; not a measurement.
{"formula": "Ca6Ga2NF", "space_group": "Fm-3m", "property": "plasma frequency and Fermi velocity", "method": {"name": "r²SCAN", "program": "The DFT code and BoltzTraP2 26.3.1", "known_error": "In our tests on 28 metals, its plasma frequencies missed the measured ones by 13% in the median and were mostly too high, most of all in the magnets Fe and FeSn, at 1.7 and 2.6 times the measured."}, "notes": ["BoltzTraP2 interpolated the bands from 45 irreducible k-points. The sums over the Fermi surface are at 300 K, without spin–orbit coupling. The plasma frequency is Drude's, unscreened. All electrons are taken to have one mean free path λ, which isn't calculated. Correlations that make electrons heavier are left out.", "These are the figures of the magnetic order that is given, and can change much with that order.", "The remaining notes are on the crystal's structure and ground state.", "r²SCAN can give a metal moments that are too large, or that the real one lacks, and can choose the wrong order."], "caution": "The crystal's structure or ground state is in some doubt; see the notes after the results.", "values": {"plasma_frequency_eV": 3.47, "rms_fermi_velocity_1e5_m_per_s": 3.88, "resistivity_times_mean_free_path_1e-16_ohm_m2": 19.1, "spin_polarisation_of_current_percent": -17}, "structure": {"cell": {"a": 9.7}, "sites": [["Ca", "24e", 0.2415, 0, 0], ["Ga", "8c", 0.25, 0.25, 0.25], ["N", "4a", 0, 0, 0], ["F", "4b", 0.5, 0.5, 0.5]], "relaxed_in": "r²SCAN", "starting_structure": "a calculated one from the Alexandria database"}, "ground_state": {"method": "r²SCAN", "program": "dft", "energy_above_hull_meV_per_atom": 10, "magnetic_order": "ferromagnetic", "kind_of_order_is_decided_in_this_method": false}, "notes_on_the_results": {"notes": ["The mean plasma frequency is 2.23 eV for the majority spin and 2.65 eV for the minority spin, which add in squares. In these sums the two spins have 0.41 and 0.29 states per eV and atom, with root-mean-square velocities of 3.25 and 4.64 × 10⁵ m/s. With one relaxation time, the current's spin polarisation is 17%, in favour of the minority spin.", "The remaining notes are on the crystal's structure and ground state.", "The magnetic order is undecided, since a rougher run with opposed spins, which are slight within the atomic spheres, ended near or below parallel spins and wasn't followed up."]}, "run_times": {"this_property": ["r²SCAN single point with band energies (10 atoms, 7×7×7 k-mesh, bands at 20 k-points, spin-polarised): 19 s on 4 vCPUs (AMD EPYC).", "r²SCAN single point with band energies, 2 runs (10 atoms, 7×7×7 k-mesh, spin-polarised): 11 s (bands at 45 k-points) and 26 s (bands at 320 k-points) on 16 vCPUs (AMD EPYC).", "BoltzTraP2, band interpolation and Boltzmann transport, 2 runs (10 atoms, 6 bands): 6 s (45 irreducible k-points) and 7 s (20 irreducible k-points) on 4 vCPUs (Intel Xeon).", "Together these used 12 vCPU-minutes."]}}